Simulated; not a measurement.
{"formula": "MgSiO3", "space_group": "P2_1/c", "property": "point defect", "of": {"defect": "Al on Si's site", "site": ["Si", "4e", 0.0536, 0.1629, 0.825]}, "method": {"name": "r²SCAN supercell at one k-point, searched from several starting structures in PBEsol, corrected for its size, and set against HSE06's band edges, with the energies of the states that are stable or nearly so from a larger supercell of 160 atoms", "program": "VASP 6.6.1, with our DFT code for the band edges and the permittivity, and pydefect 0.10.1 for the correction", "known_error": "Twenty-four acceptors' levels were 0.26 eV from measured ones on average, and mostly too deep; formation energies were 0.5 eV off for Schottky and Frenkel pairs, nearly all in halides, and a like calculation of neutral oxygen vacancies was 0.8 eV off; those tests had no larger supercell, with which 21 acceptors' error fell from 0.22 to 0.16 eV."}, "notes": ["Only the nearest neighbours are listed, so longer bonds may be left out. An element's sites are numbered in the order in which the structure lists them. HSE06 often makes so wide a gap too narrow, by a few tenths of an eV or, in the widest, by over 2 eV, so levels may lie further from one edge or both than is given, and one just inside the true gap may be missed. The edges' error also passes into the formation energies of charged states, and of those with a shallow or localised carrier.", "The remaining notes are on the crystal's structure and ground state.", "The gap in r²SCAN is typically 20 to 30% too narrow, by our tests."], "caution": "Some of these results are doubtful; see the notes after them.", "structure": {"cell": {"a": 9.375, "b": 8.81, "c": 5.166, "beta": 103.28}, "sites": [["Mg", "4e", 0.2441, 0.0127, 0.4573], ["Mg", "4e", 0.2489, 0.6536, 0.4652], ["Si", "4e", 0.0536, 0.1629, 0.825], ["Si", "4e", 0.4567, 0.159, 0.2527], ["O", "4e", 0.1057, 0.193, 0.1543], ["O", "4e", 0.1239, 0.6604, 0.7474], ["O", "4e", 0.1344, 0.0176, 0.7447], ["O", "4e", 0.3665, 0.6604, 0.1797], ["O", "4e", 0.3769, 0.5009, 0.6979], ["O", "4e", 0.3938, 0.2185, 0.5115]], "relaxed_in": "r²SCAN", "starting_structure": "a measured one from the Crystallography Open Database"}, "values": {"host_band_gap_eV": 6.72, "stable_charges": [0, -1], "transition_levels": [{"charges": "0/-1", "above_valence_band_eV": 1.51, "below_conduction_band_eV": 5.22}], "formation_energy_with_fermi_level_at_valence_band_top_eV": {"+1": 2.55, "0": 1.86, "-1": 3.37}, "formation_energy_with_fermi_level_in_mid_gap_eV": 0.01, "growth_for_these_energies": {"favours_the_defect": "most", "chemical_potentials_from_elements_at_0_K_eV": {"Al": -6.63, "Si": -6.93}, "in_equilibrium_with": ["O₂ gas at 1000 K and 1 bar", "solid Mg₂SiO₄ from the Materials Project", "solid MgAl₂O₄ from the Materials Project"]}, "unpaired_electrons": {"0": 1, "-1": 0}, "capture_of_a_carrier": {"charge_before": 0, "captures": "electron", "zero_phonon_line_eV": 5.22, "relaxation_energy_eV": 1.13, "mean_phonon_energy_meV": 78, "huang_rhys_factor": 14.5, "classical_barrier_to_nonradiative_capture_eV": 3.68, "emission_peak_if_radiative_eV": 4.08, "emission_width_at_300_K_eV": 0.74}}, "ground_state": {"method": "r²SCAN", "program": "our DFT code", "energy_above_hull_meV_per_atom": 0, "magnetic_order": "none"}, "notes_on_the_results": {"notes": ["Charges from +1 to −1 were calculated, in a supercell of 80 atoms whose images lie 9.6 Å apart. There, at one mean-value k-point, away from Γ, VASP relaxed 34 defect structures with PBEsol, and then, with r²SCAN, the best at each charge that the defect held. A relaxation stops, often at its first step in the second functional, once it is predicted to gain under 4 meV more in the first or 8 meV in the second, and that gain is counted. One that runs out of steps may have up to 50 meV left. The size correction (after Kumagai and Oba) uses a static permittivity of 6.0 to 7.5 by axis. Each of two sites of Si had its own search through the charges. The numbers here are for the site Si1, on which the defect costs least in r²SCAN, to within 0.05 eV, at a charge of 0.", "Aligned by the mean electrostatic potential, HSE06's valence-band top lies 0.88 eV below r²SCAN's, and its conduction-band bottom 0.22 eV above r²SCAN's, whose gap is 5.63 eV with the supercell's settings. Unless it is said below, a deep level stays put while those edges move, so its depth changes by that edge's shift.", "With r²SCAN, VASP also relaxed the states that are stable or nearly so in a larger supercell, of 160 atoms whose images lie 12.3 Å apart, and corrected them likewise. That changed their energies by +0.02 eV at 0 and 0.00 eV at −1. The results include those changes, while the structures, the relaxation that follows a capture and any other state's energy are the first cell's. Counting from the valence-band top, the first cell alone gave (0/−1) at 1.52 eV.", "At a charge of −1, it has 4 O at 1.69 to 1.81 Å, where Si had 4 O at 1.59 to 1.68 Å. At a charge of 0, with one unpaired electron and 84% of the atoms' spin on two O, it has 4 O at 1.72 to 1.78 Å, where Si had 4 O at 1.59 to 1.68 Å.", "At a charge of +1 it or the atoms near it can rearrange, but the best such structure that was found misses being stable by 0.69 eV where it comes nearest: it has 4 O at 1.73 to 1.85 Å, where Si had 4 O at 1.59 to 1.68 Å, and lies 0.9 Å off the site, and one O atom has moved 1.2 Å off its site, and two O have formed a bond of 1.55 Å.", "At a charge of 0 the defect can capture an electron from the conduction-band bottom, which frees 5.22 eV. The atoms then move, by 1.6 amu^½ Å in mass-weighted distance, and give 1.13 eV to phonons, so the emission peaks at 4.08 eV. Of that relaxation, 0.43 eV is the correction for the cell's size, mostly for the ions' polarisation beyond it. The motion and its forces are only those within the cell. By the forces that set off that motion, the phonons' mean energy is 78 meV, and so the Huang–Rhys factor is 14. That makes the band 0.70 eV wide at half its height in the cold, and 0.74 eV at 300 K. The two states' parabolas cross 3.7 eV up, which is the classical barrier to capture without light. Any error in HSE06's gap passes into these energies. Stiff modes rule the phonons' mean energy, so the Huang–Rhys factor is a lower bound. The electron is taken from its band's edge, though by this method it first traps itself in this crystal, by 0.41 eV, which would lower the zero-phonon line by as much. In our tests in GaN, this method's emission peaks were 0.15 to 0.9 eV too low.", "The levels on the other site are only for information, and are from r²SCAN's energies in the first supercell, counted from HSE06's valence-band top. On Si2 it costs 0.47 eV more in mid-gap, and has (+1/0) at 0.18 eV; (0/−1) at 1.79 eV.", "O₂ is taken as no richer than at 1000 K and 1 bar, and all else is at 0 K. With the Fermi level less than 3.35 eV below the conduction-band bottom its energy is below zero, so it would form until it had pushed the Fermi level back."]}, "run_times": {"this_property": ["Our DFT code, r²SCAN single point (40 atoms, 24 k-points): 24 s on 4 vCPUs (Intel Xeon 6975P-C).", "Our DFT code, HSE06 single point with band energies (40 atoms, 16 k-points, bands at 4 k-points): 3.5 min on 16 vCPUs (AMD EPYC).", "Our DFT code, r²SCAN single point with band energies (40 atoms, 54 k-points, bands at 4 k-points): 43 s on 4 vCPUs (AMD EPYC 7R13).", "Our DFT code, r²SCAN DFPT Γ-point phonons, permittivity and Born charges with their ground state (40 atoms, 24 k-points, further k-points of its own for the field's response): 2.1 min on 16 vCPUs (AMD EPYC).", "pydefect, finite-size charge corrections, 36 runs: 1 to 3 s each on 4 vCPUs, summing to 86 s.", "Its runs, timed or not, include those on the perfect crystal, and any on an element, but not those behind its hull of competing phases."]}}